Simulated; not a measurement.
{"film": "amorphous In–Ga–Zn oxide (In:Ga:Zn = 2:1:3)", "defect": "one added H", "method": "Plane-wave PAW DFT in VASP 6.6.1, with the potentials In_d, Ga_d_GW, Zn, O and H, at 450 eV, in a periodic amorphous cell of about 72 metal atoms, made self-consistent at the one k-point (¼, ¼, ¼). Each run begins with a rough one in PBEsol, which in a charged cell gives a BRMIX warning, as it starts from neutral atoms. Every run is a single point at a structure that r²SCAN relaxed in our DFT code, in a cell that a learned potential had quenched. A defect's structure is a minimum from a search about one site. It needn't be the lowest there, nor its charge the stable one. The cell has one defect for about 100 O, and a uniform background cancels any charge. Its O are matched to the perfect film's by the least movement, which also names any vacant site, and a distance from the defect is from the nearest of that site and its H. r²SCAN and LAK are meta-GGAs, and HSE06 is a screened hybrid. A shift is a core electron's binding energy, as XPS sees it, less its element's mean in the perfect cell. An initial-state shift has no hole, and is that of the depth of r²SCAN's 1s level, for the metals too. A shift with the hole comes from the cost in total energy of taking an electron from one atom's O 1s, In 3d, Ga 2p or Zn 2p shell and out of the cell, while the valence electrons relax, without spin, and the atoms and the other core electrons are held. That cost less the 1s level's depth is set against its mean over eight O, or two atoms of that metal, drawn at random from the perfect cell, and the difference is added to the initial-state shift. A defect's cell is aligned with the perfect one on the levels of the half of the atoms that lie furthest from the defect. The atoms described are any hydroxyl's O, the nearest metal to any H on metal and, where electrons are trapped, the nearby metal or pair of metals whose spheres gain most s electrons in r²SCAN. Beside an H, those must also match the metals that hold the electrons in our DFT code. If that leaves no O or no metal, the most changed one is added, which is that within 4 Å whose 1s level the defect moves most, up or down. In, Ga and Zn count as bonded to O within 2.65, 2.35 and 2.5 Å, and to H within 2.45, 2.2 and 2.25, and H to O within 1.3.", "film's_making": "The film is modelled by 7 cubic, periodic and stoichiometric cells of 162 atoms, with no surface and no hydrogen of their own. A learned potential cooled each from a melt, at 10 K/ps from 1,900 to 700 K, at no pressure. 3 more of this film's cells were dropped for beginning to crystallise. r²SCAN relaxed the cells to zero pressure, though a cube keeps a shear stress of about 1 GPa, and aged them: it put a vacancy (neutral, and +2) or a proton at each O, or a hydride beside each metal atom, relaxed, undid that and relaxed again, and kept any form that was over 0.04 eV lower with no O–O or metal–metal bond. A wider search can still find lower ones. A sputtered or ALD film isn't made so, and its structure may differ.", "known_errors": "An initial-state shift can have the wrong sign beside a defect: in our first 450 or so defects, r²SCAN's hole added 0.4 to 1.0 eV at a hydroxyl, and took 0.3 to 1.0 eV from a metal with trapped electrons, 0.2 ± 0.1 from a hydride's metal and 0.1 ± 0.2 from an O beside a vacancy. Beside a charged defect that was alone, with no free carriers, the shifts would be roughly 0.2 eV higher for each positive charge and lower for each negative one, which can be 100% of them, and that isn't added. The few drawn atoms leave the zero of the shifts with a hole unsure by about 0.04 eV, or 8% of a shift of 0.5 eV. In five defects' cells, a cutoff of 600 eV or four k-points moved r²SCAN's shifts by at most 0.01 eV, or 2% of their mean size. Between gases, such shifts were within about 5% of those of PySCF with all electrons, though each metal had only two or three gases. No larger cell was tried, and no second code has repeated a film.", "lab_check": "Against hydroxyls' measured O 1s shifts in eight crystalline hydroxides and oxyhydroxides, r²SCAN's were 14% (0.16 eV) off on average, mostly too small, which passes our bar of 25%. LAK's and HSE06's were 12% off. In amorphous InGaZnO₄, ZnGa₂O₄ and ZnAl₂O₄, seven separations of O 1s from a metal's line, less the same in that metal's own oxide, were 92% (0.23 eV) off in r²SCAN, which misses that bar, though the sources themselves scatter by 0.1 to 0.3 eV. The shifts of metal–metal bonds in GaSe and InSe had the right sign and were 33% too small, but are too few for a test. No shift at a vacancy or a hydride was checked.", "series": "XPS shifts: added H atoms in amorphous In–Ga–Zn oxide (In:Ga:Zn = 2:1:3)", "cell": {"name": "cell 6, site 148", "atoms_with_no_defect": "In24 Ga12 Zn36 O90", "side_Å": 12.56, "film's_density_g/cm³": 6.06}, "charge": "−1", "hydrogen_is": "a hydroxyl", "atoms_within_4_Å_of_the_defect_or_described_below,_by_their_numbers_in_this_cell,_xyz_in_Å": "H 162: 0.00 0.00 0.00; O 84: -0.59 -0.33 -0.74; O 126: 0.93 0.52 1.21; Zn 57: 0.77 -0.80 -2.30; Zn 68: 0.18 2.32 1.05; O 103: 2.02 -1.45 -0.79; In 21: -0.11 -0.71 2.53; O 133: -2.06 -0.23 1.77; In 6: -1.17 1.40 -2.07; In 3: -2.60 -1.10 -0.09; O 130: -0.40 2.78 -0.80; In 1: 2.92 -0.08 0.70; O 113: 0.39 -2.59 1.66; Ga 31: 1.14 -2.90 -0.01; O 148: 0.80 1.10 -2.97; O 112: -3.07 0.61 -1.45; Zn 54: -2.72 1.59 1.76; O 90: 3.11 1.81 -0.18; O 106: -1.47 3.08 1.80; O 97: -0.27 -3.83 -0.75; In 2: 2.71 1.79 -2.25; In 16: -1.38 -1.99 -3.13", "about_this_form": ["In r²SCAN this form's highest filled level lies over the conduction edge or within 0.3 eV of it, so in a larger cell the band may take its electrons.", "Its H is bonded as at charge +1, and metals nearby trap the two further electrons. Except in Ga-rich films with no In, such forms nearly always lie over their site's form at +1 in HSE06, even with the Fermi level at the conduction edge.", "The film doesn't go back once this defect is undone, so its changes include a lasting rearrangement."], "atoms": [{"line": "O 1s of atom 84", "is": "a hydroxyl's O", "neighbours_(and_how_many_O_each_metal_has)": "Zn at 2.12 Å (4 O), In at 2.24 Å (6 O), In at 2.26 Å (5 O); H at 1.006 Å", "from_the_defect_Å": 1.01, "in_the_perfect_film": "Zn at 1.96 Å (4 O), In at 2.07 Å (5 O), In at 2.16 Å (5 O), In at 2.37 Å (6 O)", "moved_from_there_Å": 0.98, "initial-state_shift_in_r²SCAN_eV": 0.4, "of_which_the_change_from_the_perfect_film_eV": 0.2, "shift_with_the_hole_eV": {"r²SCAN": 0.66, "LAK": 0.74, "HSE06": 0.6}}, {"line": "In 3d of atom 16", "is": "a metal with a share of the trapped electrons", "neighbours": "O at 2.10, 2.10 and 2.14 Å; nearest metal Zn at 2.59 Å", "from_the_defect_Å": 3.96, "in_the_perfect_film": "O at 2.03, 2.05, 2.07, 2.13 and 2.57 Å; nearest metal Zn at 2.90 Å", "moved_from_there_Å": 0.41, "s_electrons_gained_in_r²SCAN": 0.2, "initial-state_shift_in_r²SCAN_eV": -0.07, "of_which_the_change_from_the_perfect_film_eV": -0.39, "shift_with_the_hole_eV": {"r²SCAN": -0.81, "LAK": -0.89, "HSE06": -0.94}}], "other_atoms_within_4_Å": {"columns": "the atom (and its neighbours), its distance from the defect in Å, its initial-state shift in r²SCAN, and the change in that from the perfect film, in eV", "rows": ["O 126 (In2Zn, was In3Zn) 1.62 -0.17 0.14", "Zn 57 (4 O) 2.55 0.43 0.29", "Zn 68 (4 O) 2.55 -0.02 0.05", "O 103 (In2GaZn) 2.62 0.36 -0.15", "In 21 (6 O) 2.63 0.03 0.08", "O 133 (In2Zn2, was In2Zn) 2.73 0.07 0.29", "In 6 (5 O) 2.76 0.36 0.11", "In 3 (6 O) 2.82 -0.30 0.08", "O 130 (In2Zn) 2.92 -0.39 -0.03", "In 1 (5 O) 3.00 0.29 0.18", "O 113 (InGaZn) 3.11 0.23 0.00", "Ga 31 (4 O) 3.11 0.08 -0.04", "O 148 (In3Zn) 3.27 0.18 0.12", "O 112 (In2Zn2) 3.45 0.22 0.11", "Zn 54 (4 O) 3.61 -0.08 0.20", "O 90 (In2Zn2) 3.61 0.17 0.01", "O 106 (InZn3) 3.86 -0.17 0.24", "O 97 (Ga2Zn, was InGa2Zn) 3.91 0.11 -0.29", "In 2 (6 O) 3.95 -0.25 0.10"]}, "initial-state_shifts_in_r²SCAN_of_the_cell's_89_O_other_than_a_hydroxyl's": {"mean_change_from_the_perfect_film_of_the_10_within_4_Å_eV": 0.04, "greatest_eV": {"here": 0.96, "at_the_same_sites_in_the_perfect_film": 0.96}, "number_over_+0.8_eV": {"here": 1, "at_the_same_sites_in_the_perfect_film": 1}}, "rough_addition_to_the_shifts_beside_the_defect_if_it_were_alone,_with_no_background_or_free_carriers,_as_a_point_charge_in_the_film's_calculated_static_permittivity_eV": -0.19, "mean_seconds_for_one_hole_on_16_vCPUs,_with_the_last_two_starting_from_r²SCAN's_orbitals": {"the start in PBEsol": 374, "r²SCAN": 633, "LAK": 564, "HSE06": 2914}, "run_times": ["r²SCAN ground state, with core levels and field gradients, in VASP, 2 runs (162 to 163 atoms): 546 to 612 s each on 16 vCPUs (AMD EPYC, Intel Xeon).", "single points with a core hole in r²SCAN, then LAK, then HSE06, in VASP, 2 runs (163 atoms): 3,677 to 5,292 s each on 16 vCPUs (AMD EPYC, Intel Xeon).", "LAK ground state, with core levels and field gradients, in VASP (163 atoms): 816 s on 16 vCPUs (Intel Xeon).", "HSE06 ground state, with core levels and field gradients, in VASP (163 atoms): 3,971 s on 16 vCPUs (AMD EPYC)."]}